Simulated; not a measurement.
{"material": "amorphous SiO₂/largely crystalline HfO₂ with an oxide layer of 75% Mg and 25% W", "family": "dipole layers between amorphous silica and largely crystalline hafnia", "design": {"dopant": "Mg", "codopant": "W", "share": 25}, "added_cations_1e14_per_cm2": {"Mg": 5.44, "W": 1.81}, "method": "Learned potentials made this structure. NEP89 quenched the two films, and PET-MAD relaxed them, and then, with every mass set to 25 u, melted the middle of the stack at 5000 K, held it at 3200 K for 4.5 ps, cooled it to 1400 K in 9 ps and then to 100 K, and relaxed it. r²SCAN at 500 eV (PAW, Γ point, dipole correction) then relaxed it for up to 12 steps, towards 0.12 eV/Å. Atoms tagged 0 stayed where the potentials put them, and those tagged 2 moved as one body. The undoped stacks' and crystalline oxides' values were calculated beforehand in the DFT code, with the same PAW files. A threshold shift is the vacuum step of a blank, which is the same stack with a layer of HfO₂, less this stack's.", "check_against_measurements": "This method missed its check: for six elements, differences between mean shifts were 0.32 V off, where 0.25 was allowed and predicting no change gives 0.44. That supports a large change's direction, and not its size. The other quantities are unchecked. No measured shift was compared for W.", "limits": "There is no silicon channel, gate metal or fixed charge, and the layer was put at the interface by hand. The potentials have no explicit long-range electrostatics. PET-MAD's energies favour large dipoles more than r²SCAN's do, so it probably exaggerates differences between layers. The slab's free faces can set its gap. The melt's height is fixed by an assumed volume for each oxide, which the added thickness mostly repeats.", "note": "This is one small glass. Its step scatters from glass to glass by 0.6 to 1.2 V, depending on the layer, so only the mean of many is a prediction. A state's shares are as the DFT code divides it among the atoms, and another division would give other shares.", "zero_of_the_shifts": "The blank only adds HfO₂ to HfO₂, which should shift nothing, yet its vacuum step lies 0.26 ± 0.05 V from that of the stack with no layer, for an unknown cause. So the zero of these shifts is unsure by about that much, and those from the blank were mostly more negative than the measured ones. This layer's mean shift is negative from the blank and positive from the stack with no layer, so the calculation doesn't show which way it moves a threshold.", "threshold_shift_of_all_cells_V": {"mean": -0.252, "standard_error": 0.067, "cells": 127, "mean_from_the_stack_with_no_layer": 0.016}, "r2SCAN": {"vacuum_step_hafnia_less_silica_eV": -1.469, "slab_gap_eV": 2.68, "highest_filled_state_shares": {"O": 0.95, "Si": 0.04, "Hf": 0.0, "Mg": 0.02, "W": 0.0}, "lowest_empty_state_shares": {"O": 0.38, "Si": 0.01, "Hf": 0.03, "Mg": 0.01, "W": 0.57}, "threshold_shift_V": 0.442, "largest_force_left_eV_per_angstrom": 0.082, "dopants": {"Mg": {"effective_coordination_number": 4.13, "oxygen_bond_angstrom": 2.016, "share_of_its_oxygens_on_Si": 0.64, "share_of_its_oxygens_on_Hf": 0.45}, "W": {"effective_coordination_number": 4.6, "oxygen_bond_angstrom": 1.842, "share_of_its_oxygens_on_Si": 0.4, "share_of_its_oxygens_on_Hf": 0.4}}, "Si_O_Si_bridges": 38, "oxygens_on_one_Si": 20, "O_O_bonds": 0}, "structure_from_the_learned_potentials": {"cell_angstrom": [10.5, 10.5, 29.0], "elements": "O Si O Si O O O O O O Si O Si O O O O Si O Si O O O Si O O Si O O O O Si Si Si O O Si O Si O O O O O O O Si Si Si O Si O Si Si O Si O O O O Si O Si Si O O O O O O Si O O Hf O O O O O O O Hf O O Hf O O Hf Hf Hf Hf O O O O O Hf O O O O O Hf O Hf Hf Hf O Hf O Hf Hf O O O Hf O Hf Hf O O O O Hf O O O O O O Hf O O Hf O O Hf O O Hf Hf O O O O Mg O Mg W Mg O O Mg O O O O W O O Mg Mg O O", "tags": "10001100010110110101101110011001111100011100111000100111100001000000010011211212221112221112221121211221212112211211211221221222211222112112221111111111111111111111", "positions_angstrom": [[0.348, 6.092, 11.079], [8.499, 0.38, 6.617], [6.005, 5.307, 8.209], [9.253, 5.872, 7.152], [6.954, 2.645, 12.123], [7.129, 3.562, 9.822], [2.183, 1.842, 8.398], [8.112, 10.235, 8.06], [0.698, 2.908, 6.477], [9.66, 9.286, 10.72], [9.8, 2.844, 7.324], [0.659, 5.675, 13.685], [1.02, 2.018, 9.509], [5.594, 0.103, 7.591], [6.322, 5.321, 12.513], [0.92, 0.873, 16.403], [1.512, 9.627, 8.066], [2.974, 9.39, 14.052], [10.091, 1.973, 8.661], [1.448, 5.883, 12.173], [4.387, 4.011, 10.043], [7.318, 10.379, 5.605], [6.457, 1.041, 9.906], [6.619, 6.883, 12.074], [1.735, 10.433, 13.906], [7.854, 5.862, 6.32], [1.434, 7.113, 6.303], [7.644, 6.864, 10.854], [3.025, 8.392, 10.002], [1.994, 0.681, 6.037], [9.397, 4.352, 7.691], [8.299, 7.954, 14.63], [9.799, 0.263, 11.22], [3.092, 3.552, 11.041], [3.469, 9.452, 12.424], [6.362, 8.94, 9.375], [5.011, 2.874, 6.402], [5.503, 6.865, 6.102], [4.252, 7.87, 6.11], [2.452, 7.168, 12.196], [1.65, 3.313, 10.254], [0.863, 0.876, 10.706], [9.069, 6.907, 8.415], [4.816, 9.271, 5.394], [2.619, 4.72, 12.079], [7.348, 7.676, 13.334], [7.371, 2.145, 10.64], [2.5, 8.381, 8.458], [2.096, 2.129, 6.793], [8.59, 2.023, 6.595], [7.12, 3.993, 13.012], [5.71, 4.23, 5.821], [5.738, 3.947, 9.085], [3.59, 8.055, 11.506], [7.358, 8.803, 15.665], [2.367, 1.52, 16.684], [5.109, 7.485, 11.696], [1.685, 7.072, 7.922], [0.053, 6.23, 6.184], [9.991, 10.393, 6.311], [1.025, 9.971, 6.536], [9.798, 0.496, 12.813], [6.66, 10.376, 8.772], [6.28, 5.552, 6.608], [3.852, 8.416, 7.576], [5.303, 1.534, 5.52], [3.381, 3.003, 6.368], [5.571, 2.79, 7.947], [1.128, 8.597, 5.708], [3.465, 2.286, 11.953], [5.718, 0.02, 5.968], [2.946, 6.941, 5.617], [1.542, 0.044, 19.821], [3.114, 1.233, 19.492], [6.432, 9.249, 21.786], [3.803, 5.272, 15.379], [5.198, 3.127, 16.56], [6.429, 4.003, 21.788], [3.023, 0.287, 17.593], [8.182, 3.676, 23.599], [8.181, 8.928, 23.599], [4.679, 5.117, 22.081], [8.892, 6.595, 15.313], [6.371, 5.343, 17.825], [1.441, 9.238, 18.144], [9.93, 9.251, 21.783], [1.188, 1.234, 23.546], [8.18, 10.365, 22.073], [9.241, 0.994, 18.024], [9.713, 6.872, 19.513], [6.374, 1.012, 19.35], [9.933, 1.276, 21.592], [4.682, 1.234, 23.545], [2.928, 4.004, 21.788], [1.174, 5.187, 19.875], [9.816, 5.658, 17.97], [4.682, 10.364, 22.074], [4.656, 5.569, 19.873], [1.178, 3.674, 23.606], [7.989, 7.753, 19.058], [4.157, 9.984, 14.964], [6.431, 6.527, 21.596], [2.93, 7.78, 23.178], [2.455, 2.686, 17.924], [2.93, 2.527, 23.173], [0.8, 4.224, 18.045], [9.931, 2.53, 23.174], [0.121, 2.619, 14.224], [3.262, 7.005, 16.346], [1.176, 8.927, 23.6], [1.18, 5.115, 22.081], [10.262, 0.376, 14.695], [8.871, 1.006, 15.988], [2.933, 1.28, 21.586], [1.04, 7.799, 19.572], [2.742, 6.574, 19.535], [4.676, 3.674, 23.602], [6.637, 6.424, 19.508], [4.366, 3.529, 14.838], [9.934, 3.999, 21.787], [8.173, 1.237, 23.543], [1.337, 7.701, 16.749], [1.187, 6.487, 23.55], [1.179, 10.367, 22.073], [8.185, 5.37, 20.022], [2.935, 6.53, 21.594], [2.929, 9.255, 21.791], [9.93, 6.526, 21.596], [8.182, 6.486, 23.552], [7.388, 1.984, 17.951], [4.668, 4.169, 18.122], [6.429, 1.277, 21.587], [4.682, 8.924, 23.599], [6.431, 7.778, 23.178], [2.533, 7.949, 14.617], [4.621, 0.036, 19.972], [9.931, 7.782, 23.175], [3.357, 7.955, 18.305], [5.899, 10.151, 17.728], [6.428, 2.529, 23.171], [8.182, 5.116, 22.079], [4.681, 6.484, 23.556], [8.136, 0.268, 19.789], [2.924, 5.333, 17.88], [6.254, 0.733, 15.278], [9.598, 7.357, 10.388], [8.699, 4.352, 13.246], [0.479, 7.328, 15.011], [5.768, 9.694, 16.019], [7.193, 7.315, 9.049], [8.706, 3.878, 15.808], [4.972, 7.939, 16.179], [7.225, 2.334, 15.955], [10.268, 2.642, 18.425], [0.736, 4.546, 16.027], [3.01, 2.167, 15.367], [4.819, 2.607, 19.349], [10.056, 4.213, 14.609], [8.822, 1.477, 10.721], [6.36, 3.54, 14.375], [8.188, 5.5, 16.82], [2.348, 0.75, 12.144], [10.057, 9.652, 17.987], [9.696, 8.842, 14.515]]}, "structure_after_r2SCAN": {"cell_angstrom": [10.5, 10.5, 29.0], "elements": "O Si O Si O O O O O O Si O Si O O O O Si O Si O O O Si O O Si O O O O Si Si Si O O Si O Si O O O O O O O Si Si Si O Si O Si Si O Si O O O O Si O Si Si O O O O O O Si O O Hf O O O O O O O Hf O O Hf O O Hf Hf Hf Hf O O O O O Hf O O O O O Hf O Hf Hf Hf O Hf O Hf Hf O O O Hf O Hf Hf O O O O Hf O O O O O O Hf O O Hf O O Hf O O Hf Hf O O O O Mg O Mg W Mg O O Mg O O O O W O O Mg Mg O O", "tags": "10001100010110110101101110011001111100011100111000100111100001000000010011211212221112221112221121211221212112211211211221221222211222112112221111111111111111111111", "positions_angstrom": [[0.399, 6.054, 10.997], [8.499, 0.38, 6.617], [6.005, 5.307, 8.209], [9.253, 5.872, 7.152], [6.958, 2.624, 12.105], [7.13, 3.556, 9.814], [2.183, 1.842, 8.398], [8.112, 10.235, 8.06], [0.698, 2.908, 6.477], [9.698, 9.259, 10.701], [9.8, 2.844, 7.324], [0.676, 5.667, 13.6], [1.016, 2.02, 9.5], [5.594, 0.103, 7.591], [6.355, 5.306, 12.46], [1.001, 0.759, 16.336], [1.512, 9.627, 8.066], [2.993, 9.396, 13.991], [10.091, 1.973, 8.661], [1.481, 5.862, 12.11], [4.383, 4.031, 10.023], [7.318, 10.379, 5.605], [6.436, 1.043, 9.894], [6.645, 6.871, 12.034], [1.737, 10.409, 13.8], [7.854, 5.862, 6.32], [1.434, 7.113, 6.303], [7.678, 6.861, 10.825], [3.04, 8.407, 9.988], [1.994, 0.681, 6.037], [9.397, 4.352, 7.691], [8.312, 7.949, 14.574], [9.799, 0.246, 11.185], [3.1, 3.537, 11.003], [3.529, 9.434, 12.385], [6.354, 8.949, 9.39], [5.011, 2.874, 6.402], [5.503, 6.865, 6.102], [4.252, 7.87, 6.11], [2.487, 7.139, 12.134], [1.64, 3.32, 10.24], [0.858, 0.871, 10.687], [9.069, 6.907, 8.415], [4.816, 9.271, 5.394], [2.642, 4.688, 12.061], [7.34, 7.678, 13.294], [7.368, 2.131, 10.621], [2.5, 8.381, 8.458], [2.096, 2.129, 6.793], [8.59, 2.023, 6.595], [7.158, 3.986, 12.963], [5.71, 4.23, 5.821], [5.738, 3.947, 9.085], [3.627, 8.039, 11.471], [7.402, 8.814, 15.618], [2.408, 1.533, 16.569], [5.134, 7.451, 11.647], [1.685, 7.072, 7.922], [0.053, 6.23, 6.184], [9.991, 10.393, 6.311], [1.025, 9.971, 6.536], [9.758, 0.496, 12.773], [6.66, 10.376, 8.772], [6.28, 5.552, 6.608], [3.852, 8.416, 7.576], [5.303, 1.534, 5.52], [3.381, 3.003, 6.368], [5.571, 2.79, 7.947], [1.128, 8.597, 5.708], [3.492, 2.256, 11.876], [5.718, 0.02, 5.968], [2.946, 6.941, 5.617], [1.551, 0.122, 19.678], [3.128, 1.31, 19.36], [6.438, 9.338, 21.642], [3.864, 5.274, 15.302], [5.181, 3.091, 16.464], [6.435, 4.092, 21.644], [3.115, 0.346, 17.493], [8.188, 3.765, 23.455], [8.188, 9.017, 23.455], [4.686, 5.206, 21.937], [8.897, 6.579, 15.226], [6.389, 5.37, 17.699], [1.452, 9.321, 17.989], [9.936, 9.34, 21.639], [1.194, 1.323, 23.402], [8.186, 10.454, 21.929], [9.249, 1.015, 17.956], [9.717, 6.967, 19.352], [6.372, 1.09, 19.224], [9.94, 1.365, 21.448], [4.688, 1.323, 23.402], [2.934, 4.093, 21.644], [1.189, 5.243, 19.748], [9.835, 5.709, 17.849], [4.688, 10.453, 21.93], [4.663, 5.622, 19.744], [1.185, 3.763, 23.462], [7.979, 7.81, 18.886], [4.118, 10.028, 14.947], [6.437, 6.616, 21.452], [2.936, 7.869, 23.034], [2.438, 2.719, 17.788], [2.936, 2.616, 23.029], [0.81, 4.271, 17.937], [9.937, 2.619, 23.03], [0.17, 2.59, 14.17], [3.308, 7.037, 16.233], [1.182, 9.016, 23.456], [1.187, 5.204, 21.937], [10.277, 0.342, 14.626], [8.912, 1.01, 15.92], [2.939, 1.37, 21.442], [1.066, 7.861, 19.422], [2.75, 6.634, 19.392], [4.682, 3.763, 23.458], [6.638, 6.494, 19.366], [4.393, 3.539, 14.732], [9.94, 4.088, 21.643], [8.18, 1.326, 23.399], [1.366, 7.763, 16.634], [1.193, 6.576, 23.406], [1.185, 10.456, 21.929], [8.192, 5.459, 19.879], [2.941, 6.619, 21.45], [2.935, 9.344, 21.647], [9.936, 6.615, 21.452], [8.188, 6.575, 23.408], [7.412, 2.032, 17.838], [4.688, 4.223, 17.977], [6.435, 1.366, 21.443], [4.688, 9.013, 23.455], [6.438, 7.867, 23.034], [2.568, 7.938, 14.513], [4.631, 0.11, 19.841], [9.937, 7.872, 23.031], [3.402, 7.998, 18.163], [5.918, 10.222, 17.592], [6.435, 2.618, 23.027], [8.189, 5.205, 21.935], [4.687, 6.573, 23.412], [8.121, 0.319, 19.681], [2.933, 5.377, 17.753], [6.306, 0.698, 15.072], [9.629, 7.326, 10.356], [8.741, 4.328, 13.156], [0.486, 7.297, 14.936], [5.796, 9.714, 15.902], [7.211, 7.342, 9.038], [8.759, 3.857, 15.723], [5.024, 7.944, 16.011], [7.247, 2.302, 15.842], [10.283, 2.679, 18.282], [0.768, 4.598, 15.922], [2.989, 2.208, 15.236], [4.826, 2.682, 19.223], [10.091, 4.189, 14.524], [8.809, 1.443, 10.675], [6.416, 3.561, 14.341], [8.2, 5.48, 16.722], [2.389, 0.712, 12.06], [10.042, 9.651, 17.923], [9.717, 8.816, 14.435]]}, "run_times": ["melt and quench of 2 cells with the learned potential PET-MAD, 64 runs (164 atoms): 1,999 to 5,488 s each on 4 vCPUs (AMD EPYC, Intel Xeon).", "r²SCAN relaxation, 128 runs (164 atoms): 104 to 896 s each on 16 vCPUs (AMD EPYC, Intel Xeon).", "HSE06 single point, 4 runs (164 atoms): 408 to 715 s each on 16 vCPUs (AMD EPYC, Intel Xeon)."]}